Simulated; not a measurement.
{"series": "Knocking S, kicked with any ligands of its own, off a monolayer of MoS₂, along the normal, after a modification (16 in the cell, or 11.5 per nm²)", "what_changes": "the modifier, and with it the site", "about": "These values are gathered from the members' own records, and the series may have further members that aren't given here. A pair of members is compared in the methods that have both. The methods disagree on it if two put it in opposite orders, each by more than any stated margin, and it's otherwise too close to tell if one is within that margin. Signs are counted likewise. A percentage is null where the mean size is within the margin. Agreement between methods doesn't show that they're right.", "quantities": [{"quantity": "the least kick that takes it off, in eV", "methods_and_checks": ["Molecular dynamics in r²SCAN in VASP, on few k-points, with each threshold found to within 3%. Where surfaces are compared, each has one site, chosen for its few bonds to the host, and beside a foreign atom if any is. It needn't be the easiest site. A group's atoms all get the same velocity, and the threshold for a recoil of just one of them could be quite different. A sample was searched again in other functionals. Three thresholds in r²SCAN were checked against electron-beam damage. A threshold's largest part is the energy to free an atom, which was checked by 24 elements' cohesive energies, without zero-point or spin–orbit terms. In r²SCAN those are a mean of 0.36 eV (6%) off, and the differences between elements 0.51 eV (25%), of which 94% have the right sign. The three thresholds meet the marks that were set beforehand, and those differences miss theirs, of 20%. Neither check has a surface of this sort, so it's unchecked."], "members": [{"member": "added Cl: SCl from atom 29, with 1 bond to S", "note": "Its own record lists doubts.", "r²SCAN": 0.81}, {"member": "added O: SO₂ from atom 39, with 2 bonds to O", "note": "SO₃ leaves. Its own record lists doubts.", "r²SCAN": 2.7}]}, {"quantity": "the frozen removal energy, in eV", "methods_and_checks": ["In VASP, on few k-points. The energy to take the kicked atoms far away with every atom frozen, theirs and the slab's, as single points on the r²SCAN structure. The slab and the free atoms are each neutral, and each the lowest that a few starting spins led to. The other methods start from r²SCAN's electronic states, and only rVV10 has long-range dispersion. Nothing relaxes, so it's more than a desorption energy. It can't be measured."], "members": [{"member": "added Cl: SCl from atom 29, with 1 bond to S", "note": "Its own record lists doubts.", "r²SCAN": 0.52, "r²SCAN+rVV10": 0.86, "PBEsol": 0.73, "RPBE": -0.09, "HSE06": 0.46}, {"member": "added O: SO₂ from atom 39, with 2 bonds to O", "note": "Its own record lists doubts.", "r²SCAN": 4.66, "r²SCAN+rVV10": 4.97, "PBEsol": 4.78, "RPBE": 3.22, "HSE06": 5.02}], "agreement": {"margin": 0.1, "all methods": {"on_each_member's_sign": {"agree": 1, "disagree": 0, "too_close_to_tell": 1}, "on_each_pair's_order": {"agree": 1, "disagree": 0}}, "r²SCAN+rVV10 against r²SCAN": {"on_each_member's_sign": {"agree": 2, "disagree": 0}, "on_each_pair's_order": {"agree": 1, "disagree": 0}, "mean_difference": 0.325, "mean_absolute_difference_as_percent_of_the_mean_size": 12.5, "mean_absolute_difference_in_changes_between_members_as_percent_of_their_mean_size": 0.7}, "PBEsol against r²SCAN": {"on_each_member's_sign": {"agree": 2, "disagree": 0}, "on_each_pair's_order": {"agree": 1, "disagree": 0}, "mean_difference": 0.165, "mean_absolute_difference_as_percent_of_the_mean_size": 6.4, "mean_absolute_difference_in_changes_between_members_as_percent_of_their_mean_size": 2.2}, "RPBE against r²SCAN": {"on_each_member's_sign": {"agree": 1, "disagree": 0, "too_close_to_tell": 1}, "on_each_pair's_order": {"agree": 1, "disagree": 0}, "mean_difference": -1.02, "mean_absolute_difference_as_percent_of_the_mean_size": 39.6, "mean_absolute_difference_in_changes_between_members_as_percent_of_their_mean_size": 20.0}, "HSE06 against r²SCAN": {"on_each_member's_sign": {"agree": 2, "disagree": 0}, "on_each_pair's_order": {"agree": 1, "disagree": 0}, "mean_difference": 0.15, "mean_absolute_difference_as_percent_of_the_mean_size": 8.1, "mean_absolute_difference_in_changes_between_members_as_percent_of_their_mean_size": 10.1}}}]}